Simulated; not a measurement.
{"formula": "LaCu2Zn5", "space_group": "Immm", "property": "relaxed structure and formation energy", "method": {"name": "r²SCAN", "program": "dft", "known_error": "On alloys and other crystals with few anions or none in our tests, it missed measured formation enthalpies by 0.05 eV per atom and volumes by 1.5% on average. Its competing phases and elements may have used any of our builds. Put on one zero, their energies agreed within 0.13 meV per atom in nine of ten, but about one magnetic run in fifty ended in another state."}, "notes": ["A learned potential took the relaxation's first steps, and DFT finished it. No distortion of lower symmetry was looked for, except any that an order of spins or orbitals brings, so the crystal may be unstable against one.", "The hull is built from a list of measured and predicted phases of these elements, in the same method. Most of those were relaxed by a learned potential and then loosely by DFT, which in a few left the potential's cell as it was.", "In our tests the cohesive energies of 22 transition metals missed by 0.4 eV per atom on average, and a compound carries its elements' errors in proportion.", "The states at the Fermi level are averaged over about 0.1 eV.", "A label such as Zn1 counts that element's sites, in the structure's order.", "The formation energy is relative to double hcp La, fcc Cu and hcp Zn.", "Our list of phases has no other structure of this formula, so none was compared."], "values": {"formation_energy_eV_per_atom": -0.234, "energy_above_hull_meV_per_atom": 69, "cohesive_energy_eV_per_atom": 2.62, "band_gap_eV": 0.0, "states_at_fermi_level_per_eV_per_atom": 0.46, "unenhanced_sommerfeld_coefficient_mJ_per_K2_per_mol_of_atoms": 1.08, "density_g_per_cm3": 7.32, "volume_Å3_per_atom": 16.82, "magnetic_order": "none", "dimensions_of_bonding": 3, "is_polar": false, "nearest_neighbours_Å": {"Cu–Zn": 2.37, "La–Cu": 3.11}, "neighbours": {"La": "4 Cu at 3.11 Å, 14 Zn (8 at 3.32, 2 at 3.53 and 4 at 3.57 Å) and 2 La at 4.02 Å", "Cu": "7 Zn (1 at 2.37, 2 at 2.44 and 4 at 2.57 Å) and 2 La at 3.11 Å", "Zn1": "2 Cu at 2.37 Å (180° apart), 8 Zn at 2.77 Å and 2 La at 3.53 Å", "Zn2": "3 Cu (1 at 2.44 and 2 at 2.57 Å), 6 Zn at 2.58 to 2.94 Å and 3 La (2 at 3.32 and 1 at 3.57 Å)"}, "lowest_mixture_of_other_formulas": [{"formula": "LaCu2Zn9", "space_group": "I4_1/amd", "share_of_atoms": 0.5, "formation_energy_eV_per_atom": -0.292, "structure_is_from": "Alexandria"}, {"formula": "LaCu2Zn3", "space_group": "P6/mmm", "share_of_atoms": 0.5, "formation_energy_eV_per_atom": -0.313, "structure_is_by_analogy": true}], "energy_above_that_mixture_meV_per_atom": 69}, "structure": {"cell": {"a": 4.018, "b": 7.06, "c": 9.488}, "sites": [["La", "2a", 0, 0, 0], ["Cu", "4j", 0.5, 0, 0.2503], ["Zn", "2d", 0.5, 0, 0.5], ["Zn", "8l", 0, 0.1829, 0.3512]], "relaxed_in": "r²SCAN", "before_relaxation": {"source": "a calculated one from the Alexandria database", "space_group": "Immm", "cell": {"a": 4.015, "b": 7.235, "c": 9.592}, "sites": [["La", "2a", 0, 0, 0], ["Cu", "4j", 0.5, 0, 0.248], ["Zn", "2d", 0.5, 0, 0.5], ["Zn", "8l", 0, 0.1856, 0.3521]]}}, "notes_on_the_results": {"notes": ["No lower state came from starting with parallel spins."]}, "run_times": {"relaxation_and_ground_state": ["The learned potential PET-MAD, first guess at the structure, which DFT may not use (8 atoms): 12 s on 4 vCPUs (AMD EPYC).", "r²SCAN single point, 5 runs (8 atoms): from 10 s (72 k-points, spin-polarised) to 29 s (720 k-points) on 4 vCPUs (AMD EPYC), summing to 92 s.", "r²SCAN relaxation, 2 runs (8 atoms): 7 s (288 k-points, 6 steps) and 14 s (720 k-points, 5 steps) on 16 vCPUs (AMD EPYC).", "r²SCAN single point with band energies (8 atoms, 360 k-points, bands at 244 k-points): 10 s on 16 vCPUs (AMD EPYC).", "Together these used 15 vCPU-minutes."]}}